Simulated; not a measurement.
{"formula": "CaLaMgZn", "space_group": "P4mm", "property": "a calculation that gave no result", "of": {"calculation": "magnetocrystalline anisotropy", "settings": {"functional": "r2SCAN", "self-consistent": false}}, "method": {"name": "magnetocrystalline anisotropy, for the crystal as relaxed in r²SCAN", "program": "dft"}, "caution": "The crystal's structure or ground state is in some doubt; see the notes after the results.", "structure": {"cell": {"a": 3.708, "c": 8.287}, "sites": [["Ca", "1a", 0, 0, 0], ["La", "1a", 0, 0, 0.4396], ["Mg", "1b", 0.5, 0.5, 0.7277], ["Zn", "1b", 0.5, 0.5, 0.2125]], "relaxed_in": "r²SCAN", "starting_structure": "a calculated one from the Alexandria database"}, "ground_state": {"method": "r²SCAN", "program": "dft", "energy_above_hull_meV_per_atom": 35, "magnetic_order": "ferromagnetic", "kind_of_order_is_decided_in_this_method": false}, "notes_on_the_results": {"notes": ["The anisotropy is not settled, since the spins' response to spin–orbit coupling could not be solved.", "The remaining notes are on the crystal's structure and ground state.", "The magnetic order is undecided, since a rougher run with opposed spins, which are slight within the atomic spheres, ended near or below parallel spins and wasn't followed up. DFT often gives a metal weak moments that the real one lacks, so this one's may not be real."]}, "run_times": {"this_calculation": ["r²SCAN single point with force-theorem magnetic anisotropy, stopped by an error (4 atoms, 432 k-points, spin-polarised): 20 s on 16 vCPUs (AMD EPYC)."]}}